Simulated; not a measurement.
{"formula": "WFe3Al2", "space_group": "P4/mmm", "property": "relaxed structure and formation energy", "method": {"name": "r²SCAN", "program": "dft", "known_error": "On magnetic metals in our tests, it missed measured formation enthalpies by 0.08 eV per atom and volumes by 2% on average. Its competing phases and elements may have used any of our builds. Put on one zero, their energies agreed within 0.13 meV per atom in nine of ten, but about one magnetic run in fifty ended in another state."}, "notes": ["A learned potential took the relaxation's first steps, and DFT finished it. No distortion of lower symmetry was looked for, except any that an order of spins or orbitals brings, so the crystal may be unstable against one.", "The values with spin–orbit coupling rest on a further run, with no atom moved and the spins started along c. All the others leave it out.", "The hull is built from a list of measured and predicted phases of these elements, in the same method. Most of those were relaxed by a learned potential and then loosely by DFT, which in a few left the potential's cell as it was.", "In our tests the cohesive energies of 22 transition metals missed by 0.4 eV per atom on average, and a compound carries its elements' errors in proportion.", "The states at the Fermi level are averaged over about 0.1 eV.", "A label such as Fe1 counts that element's sites, in the structure's order.", "The formation energy is relative to bcc W, ferromagnetic bcc Fe and fcc Al.", "Our list of phases has no other structure of this formula, so none was compared.", "r²SCAN puts the magnetic metals Cr, Fe and Co too low in energy beside many of their compounds, so one that has been made can seem unstable, most of all where that element is among its competing phases. In our tests, the formation energies of CoSb, Co₂P, Zr₂Co, HfCo₂, FeGe, FeSi and Cr₃Si lay about 0.1 to 0.2 eV per atom above measured ones, but those of Pt's alloys with Cr or Fe (CrPt₃, FePt, FePt₃ and Fe₃Pt) lay about as far below.", "r²SCAN can give a metal moments that are too large, or that the real one lacks, and can choose the wrong order."], "structure": {"cell": {"a": 2.958, "c": 8.795}, "sites": [["W", "1a", 0, 0, 0], ["Fe", "1d", 0.5, 0.5, 0.5], ["Fe", "2h", 0.5, 0.5, 0.1742], ["Al", "2g", 0, 0, 0.3381]], "relaxed_in": "r²SCAN", "before_relaxation": {"source": "a calculated one from the Alexandria database", "space_group": "P4/mmm", "cell": {"a": 2.929, "c": 8.638}, "sites": [["W", "1a", 0, 0, 0], ["Fe", "1d", 0.5, 0.5, 0.5], ["Fe", "2h", 0.5, 0.5, 0.1681], ["Al", "2g", 0, 0, 0.3427]]}}, "values": {"formation_energy_eV_per_atom": -0.091, "energy_above_hull_meV_per_atom": 105, "cohesive_energy_eV_per_atom": 4.95, "band_gap_eV": 0.0, "states_at_fermi_level_per_eV_per_atom": 0.49, "unenhanced_sommerfeld_coefficient_mJ_per_K2_per_mol_of_atoms": 1.16, "density_g_per_cm3": 8.75, "volume_Å3_per_atom": 12.82, "magnetic_order": "antiferromagnetic", "kind_of_order_is_decided_in_this_method": true, "net_moment_μB_per_formula_unit": 0.0, "formation_energy_with_spin_orbit_eV_per_atom": -0.087, "band_gap_with_spin_orbit_eV": 0.0, "states_at_fermi_level_with_spin_orbit_per_eV_per_atom": 0.5, "dimensions_of_bonding": 3, "is_polar": false, "nearest_neighbours_Å": {"Fe–Al": 2.53, "W–Fe": 2.59}, "neighbours": {"W": "8 Fe at 2.59 Å, 4 W at 2.96 Å and 2 Al at 2.97 Å", "Fe1": "8 Al at 2.53 Å and 6 Fe (2 at 2.87 and 4 at 2.96 Å)", "Fe2": "4 Al at 2.54 Å, 4 W at 2.59 Å and 5 Fe (1 at 2.87 and 4 at 2.96 Å)", "Al": "8 Fe (4 at 2.53 and 4 at 2.54 Å), 5 Al (1 at 2.85 and 4 at 2.96 Å) and 1 W at 2.97 Å"}, "lowest_mixture_of_other_formulas": [{"formula": "Fe2Al", "space_group": "P-3m1", "share_of_atoms": 0.7, "formation_energy_eV_per_atom": -0.227, "structure_is_from": "Alexandria"}, {"formula": "W3Al", "space_group": "Pm-3n", "share_of_atoms": 0.222, "formation_energy_eV_per_atom": -0.082, "structure_is_by_analogy": true}, {"formula": "Fe3Al4", "space_group": "C2/m", "share_of_atoms": 0.078, "formation_energy_eV_per_atom": -0.251, "structure_is_by_analogy": true}], "energy_above_that_mixture_meV_per_atom": 105}, "run_times": {"relaxation_and_ground_state": ["The learned potential PET-OMat, first guess at the structure, which DFT may not use (6 atoms): 8 s on 4 vCPUs (AMD EPYC).", "r²SCAN single point, 29 runs: from 7 s (6 atoms, 588 k-points, light settings) to 28 s (12 atoms, 400 k-points, spin-polarised, light settings) on 4 vCPUs (AMD EPYC), summing to 7.7 min.", "r²SCAN single point, 9 runs (12 atoms, spin-polarised): from 6 s (300 k-points, light settings) to 20 s (528 k-points) on 16 vCPUs (AMD EPYC), summing to 1.8 min.", "r²SCAN relaxation (6 atoms, 486 k-points, spin-polarised, 6 steps): 2.3 min on 4 vCPUs (AMD EPYC).", "r²SCAN single point (6 atoms, 486 k-points, spin-polarised, light settings): 32 s on 4 vCPUs (AMD EPYC).", "r²SCAN relaxation, 7 runs (spin-polarised): from 12 s (12 atoms, 243 k-points, 6 steps) to 22 s (12 atoms, 270 k-points, 7 steps) on 16 vCPUs (AMD EPYC), summing to 1.9 min.", "r²SCAN single point with band energies (12 atoms, 576 k-points, bands at 157 k-points, spin-polarised): 17 s on 16 vCPUs (AMD EPYC).", "r²SCAN single point with density of states (12 atoms, 147 k-points, 1,176-point k-mesh for the density of states, spin-polarised): 15 s on 16 vCPUs (AMD EPYC).", "r²SCAN+SOC single point with density of states (12 atoms, 147 k-points, 1,176-point k-mesh for the density of states): 32 s on 16 vCPUs (AMD EPYC).", "Together these used 2.0 vCPU-hours."]}}